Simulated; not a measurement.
{"material": "amorphous Zr₀.₉Ga₀.₁O₁.₉₅ on Si", "family": "amorphous insulators on silicon, germanium and other cubic channels", "design": {"channel": "Si", "host": "Zr", "guest": "Ga", "share": 0.1, "nitrogen": 0}, "what": "band alignment of amorphous Zr₀.₉Ga₀.₁O₁.₉₅ and Si(001), as the mean of 10 stacks", "method": "A stack is periodic, with two abrupt interfaces on Si(001), and has no native oxide, interlayer, hydrogen or fixed charge. The insulator has just enough extra anions to take the electrons of the faces' cut bonds. The insulator was melted and quenched between the faces by the learned potential PET-MAD, with every mass set to 25 u, under restraints that keep the channel whole, its back bonds free of anions, the anions apart and the film unpolarised. Then r²SCAN relaxed it for up to about eight steps at one k-point, with the channel's inner planes held, and lined up the two sides by the potentials at their atoms. The insulator's edges are medians over 6 cells of the glass alone, which PET-MAD quenched and r²SCAN relaxed. They are from PBE0 with 1/ε∞ of exact exchange, in one snapshot of PET-MAD's zero-point and 300 K vibrations. The channel's edges are HSE06's at r²SCAN's lattice, with the valence edge raised as spin–orbit coupling raises r²SCAN's. The code is our DFT code, but for the channel's lattice and spin–orbit shift and the glass's ε∞, which are VASP's. The optical permittivity is from r²SCAN in VASP.", "check_against_measurements": {"summary": "This method failed its check, against internal photoemission from one group on 12 channels and photoemission from seven groups on silicon. Between channels, a change in the insulator's conduction edge over the channel's valence edge was 0.68 eV off (root mean square), where 0.5 was allowed and predicting no change gives 0.70. A change of insulator was 0.69 eV off for electrons, against 0.64, and 0.87 for holes, against 0.92. Without silica, both were about twice as far off as predicting no change. Against internal photoemission, the conduction edges of insulators other than silica lay 0.5 eV too low on silicon, on average, and 0.5 eV too high on germanium. Barriers for holes were 0.7 eV too high on average, and Al₂O₃'s and HfO₂'s on silicon 0.9 to 2.3 eV too high. Nine of the alloy channels weren't compared, SiGe among them. The channel's gap, which the barrier for electrons subtracts, is unchecked, as are the density, the permittivity and the bonds.", "properties": {}}, "caveats": ["The potential feels no long-range field, and it sets where the ions near the interface end up, and so the interface's dipole. Melting eight pairs again in r²SCAN moved their mean barriers by up to 0.7 eV, and the standard errors leave that out.", "A stack has a gap if r²SCAN gives it over 0.3 eV at its one k-point. The others are averaged in, and the mean is unsound if they are the majority.", "By our own rule, a cell is partly crystallised if its cations' strongest Bragg peak is over half a perfect crystal's. Glassy ones have 0.15 to 0.4 of it, and some lie between.", "The hybrid's gaps of these glasses can miss those of real films by about 2 eV either way. Silica's is 9.9 eV against a measured 8.9 (Afanas'ev and Stesmans, 2000)."], "why_null": "On silicon, melts by this potential put the conduction edges of Al₂O₃, AlN and ZrO₂ 0.9 to 1.7 eV below those from internal photoemission, so such melts' barriers are left null where the cations are mostly Al or mostly Zr.", "against_photoemission": "This very pair wasn't compared. In the check's ZrO₂ on Si, the insulator's conduction edge over the channel's valence edge is 0.57 eV below the median of 3 series of measurements (whose values span 1.0 eV), and the barrier for holes is 0.30 eV above the median of 3 series of measurements (whose values span 0.6 eV). This design may miss by another amount.", "percent_of_stacks_with_a_gap": 100.0, "channel_gap_ev": 1.117, "values": {"electron_barrier_ev": null, "hole_barrier_ev": null, "insulator_gap_ev": 5.646, "density_g_cm3": 5.135, "optical_permittivity": 4.337}, "standard_errors_of_sampling": {"electron_barrier_ev": null, "hole_barrier_ev": null, "insulator_gap_ev": 0.062, "density_g_cm3": 0.045, "optical_permittivity": 0.046}, "standard_deviation_between_stacks_ev": 0.304, "with_the_glass_edges_from": {"r2scan": {"electron_barrier_ev": null, "hole_barrier_ev": null}, "hse06": {"electron_barrier_ev": null, "hole_barrier_ev": null}, "dielectric_dependent_pbe0_at_rest": {"electron_barrier_ev": null, "hole_barrier_ev": null}}, "partly_crystallised_but_counted_with_the_rest": {"stacks": "0 of 10", "cells_of_the_glass": "0 of 6"}, "definitions": "The barrier for holes is the channel's valence edge less the insulator's, and that for electrons is the insulator's conduction edge less the channel's. By our own rule, the glass's valence edge passes over one filled level for every 20 anions, which in oxides usually puts it 0.2 to 0.7 eV under the highest, and with nitrogen can put it further. Its conduction edge passes over up to as many empty levels that are spread over fewer than ten atoms.", "run_times": ["r²SCAN and HSE06 on the channel's crystal in our DFT code (8 atoms): 26 s on 16 vCPUs (Intel Xeon).", "melt, quench and vibrations of the glass with PET-MAD, 6 runs (103 atoms): 2,707 to 3,228 s each on 4 vCPUs (AMD EPYC).", "r²SCAN relaxation of the glass in our DFT code, 6 runs (103 atoms): 132 to 308 s each on 16 vCPUs (AMD EPYC).", "levels of the glass in our DFT code, once with HSE06 and twice with dielectric-dependent PBE0, 6 runs (103 atoms): 269 to 403 s each on 16 vCPUs (AMD EPYC, Intel Xeon).", "melt and quench of the insulator on the channel with PET-MAD, 10 runs (216 atoms): 821 to 1,651 s each on 16 vCPUs (AMD EPYC).", "r²SCAN relaxation of the stack in our DFT code, 10 runs (216 atoms): 132 to 381 s each on 16 vCPUs (AMD EPYC, Intel Xeon)."]}